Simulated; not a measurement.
{"formula": "KRhSeS", "space_group": "R3m", "property": "spin–orbit splittings at the band edges", "method": {"name": "r²SCAN with spin–orbit coupling", "program": "dft", "known_error": "In our tests on 11 semiconductors with no atom heavier than tellurium, r²SCAN's split-off energies were typically 5% under the measured ones (in Carrier and Wei, arXiv:cond-mat/0403409), while its gaps are usually too narrow, and its spin splittings have had only one test against measurement (Sakano et al., arXiv:1205.3005)."}, "notes": ["The bands, and so the gap, were made self-consistent with spin–orbit coupling, with no atom moved.", "Coordinates of k are in the reciprocal axes of the conventional cell.", "The remaining notes are on the crystal's structure and ground state.", "The gap in r²SCAN is typically 20 to 30% too narrow, by our tests."], "structure": {"cell": {"a": 3.747, "c": 21.329}, "sites": [["K", "3a", 0, 0, 0], ["Rh", "3a", 0, 0, 0.1607], ["Se", "3a", 0, 0, 0.5523], ["S", "3a", 0, 0, 0.7731]], "relaxed_in": "r²SCAN", "starting_structure": "a calculated one from the Alexandria database"}, "values": {"r²SCAN_gap_without_the_coupling_eV": 1.2, "r²SCAN_gap_with_the_coupling_eV": 1.16, "valence_top_at": "near k = (0.07, 0.1, 1.45)", "conduction_bottom_at": "near k = (0, 0.25, 0.94)", "valence_spin_splitting_meV": 33, "conduction_spin_splitting_meV": 12}, "ground_state": {"method": "r²SCAN", "program": "dft", "energy_above_hull_meV_per_atom": 20, "magnetic_order": "none"}, "notes_on_the_results": {"notes": ["Without the coupling, neither edge is a threefold level that lies clear of the other bands, so no split-off energy is given.", "Spins at the valence edge: the band's two branches lie 33 meV apart. The edge is a valley away from the k-points at which time reversal makes them meet, so it has no linear coefficient. Of such points the band comes nearest to the edge at the zone-boundary point k = (0, 0, 1.5), 375 meV lower, near which its branches part by 2αk, with α of 0.44 eV Å across [0 0 1] and next to nothing along it.", "Spins at the conduction edge: the band's two branches lie 12 meV apart. The edge is a valley away from the k-points at which time reversal makes them meet, so it has no linear coefficient."]}, "run_times": {"this_property": ["r²SCAN+SOC single point with band energies (4 atoms, 108 k-points, with a search for the band edges over many further k-points): 10 s on 16 vCPUs (Intel Xeon)."]}}